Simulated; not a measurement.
{"formula": "LuBiO3", "space_group": "Pnma", "property": "point defect", "of": {"defect": "interstitial H"}, "method": {"name": "DD-RSH-CAM supercell at one k-point, with the atoms held where r²SCAN left them after a search in PBEsol, and corrected for its size", "program": "VASP 6.6.1, with our DFT code for the band gap and the permittivities, and pydefect 0.10.1 for the correction", "known_error": "Hydrogen's levels were 0.13 eV from measured ones on average in eight semiconductors, though in wide gaps it came out deep where a shallow state is also seen."}, "notes": ["Charges from +1 to −1 were calculated, in a supercell of 80 atoms whose images lie 11.4 Å apart. There, at one mean-value k-point, away from Γ, VASP relaxed twelve defect structures with PBEsol, and then, with r²SCAN, the best at each charge that the defect held. A relaxation stops, often at its first step in the second functional, once it is predicted to gain under 4 meV more in the first or 8 meV in the second, and that gain is counted. One that runs out of steps may have up to 50 meV left. The size correction (after Kumagai and Oba) uses a static permittivity of 25 to 45 by axis.", "VASP then ran DD-RSH-CAM on four of the defect's structures and on the perfect cell, with the atoms held. Those are the states that were stable in r²SCAN or might become so, and the hybrid hasn't tested any other charge. The valence-band top is the perfect cell's highest level, moved by r²SCAN's step from its k-point to the true top, and the gap of 4.5 eV is DD-RSH-CAM's by our DFT code. These values leave out spin–orbit coupling, which narrows the ground state's gap by 0.46 eV. DD-RSH-CAM's share of exact exchange falls from 100% at short range to 19% at long range, which is the inverse of the crystal's electronic permittivity, and is half way between at 0.3 Å.", "Only its likeliest places were calculated, so a lower one may have been missed. Only the nearest neighbours are listed, so longer bonds may be left out.", "In our tests on nine oxides of Zn, Cd or main-group metals, DD-RSH-CAM's gap was always wider than the measured one, by 0.7 eV on average. So this gap may be too wide, and levels may lie nearer one edge or both than is given.", "The remaining notes are on the crystal's structure and ground state.", "With spin–orbit coupling a gap in r²SCAN is usually too narrow, so it needn't be nearer the real one than the gap without."], "caution": "Some of these results are doubtful; see the notes after them.", "values": {"host_band_gap_eV": 4.5, "stable_charges": [1, -1], "transition_levels": [{"charges": "+1/-1", "above_valence_band_eV": 3.06, "below_conduction_band_eV": 1.43}]}, "structure": {"cell": {"a": 6.122, "b": 8.282, "c": 5.683}, "sites": [["Lu", "4a", 0, 0, 0], ["Bi", "4c", 0.0333, 0.25, 0.4878], ["O", "4c", 0.4538, 0.25, 0.639], ["O", "8d", 0.1828, 0.5635, 0.669]], "relaxed_in": "r²SCAN", "starting_structure": "a calculated one from the Open Quantum Materials Database"}, "ground_state": {"method": "r²SCAN", "program": "our DFT code", "energy_above_hull_meV_per_atom": 36, "magnetic_order": "none"}, "notes_on_the_results": {"notes": ["As the Fermi level rises through the gap, the defect's charge goes from +1 to −1. (+1/−1) lies 3.06 eV above the valence-band top and 1.43 eV below the conduction-band bottom. It takes more than one electron at once (negative U), and there the charge 0 lies 0.55 eV higher.", "Counting from the valence-band top, the study from r²SCAN's energies, in HSE06's gap of 4.0 eV, has (+1/−1) at 2.54 eV. That puts (+1/−1) 1.42 eV below HSE06's conduction-band bottom.", "At a charge of +1, it has 1 O at 1.00 Å. At a charge of −1, it has 1 Bi at 1.86 Å, and one O atom has moved 1.1 Å away from it.", "Another form of this crystal is 5 meV per atom lower, so this one may be unstable to a distortion that this supercell can't hold.", "The remaining notes are on the crystal's structure and ground state.", "Without spin–orbit coupling, a wide gap in r²SCAN of an oxide of Bi is typically within about 10% of the measured edge of absorption."]}, "run_times": {"this_property": ["Our DFT code, r²SCAN DFPT permittivity and Born charges with their ground state (20 atoms, 36 k-points, further k-points of its own for the field's response): 23 s on 16 vCPUs (AMD EPYC).", "Our DFT code, RPA@r²SCAN dielectric matrix at one q-point with its ground state (20 atoms, 2 k-points, 1,202 empty bands, 150 eV screening cutoff): 35 s on 16 vCPUs (AMD EPYC).", "Our DFT code, DD-RSH-CAM single point (20 atoms, 24 k-points): 99 s on 16 vCPUs (AMD EPYC).", "Our DFT code, DD-RSH-CAM's screened stand-in single point with band energies (20 atoms, 24 k-points, bands at 3 k-points): 2.2 min on 16 vCPUs (AMD EPYC).", "Our DFT code, r²SCAN single point (20 atoms, 36 k-points): 10 s on 4 vCPUs (AMD EPYC).", "Our DFT code, HSE06 single point with band energies (20 atoms, 24 k-points, bands at 3 k-points): 95 s on 16 vCPUs (AMD EPYC).", "Our DFT code, r²SCAN single point with band energies (20 atoms, 64 k-points, bands at 4 k-points): 17 s on 4 vCPUs (AMD EPYC).", "Our DFT code, r²SCAN DFPT Γ-point phonons, permittivity and Born charges with their ground state (20 atoms, 36 k-points, further k-points of its own for the field's response): 74 s on 16 vCPUs (AMD EPYC).", "pydefect, finite-size charge corrections, 20 runs: 2 to 3 s each on 4 vCPUs (AMD EPYC), summing to 52 s.", "Its runs, timed or not, include those on the perfect crystal, and the semilocal search for the defect's structures."]}}